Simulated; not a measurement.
{"formula": "Sr2P2S6", "space_group": "P2_1/c", "property": "point defect", "of": {"defect": "F on S's site", "site": ["S", "4e", 0.0894, 0.2025, 0.9415]}, "method": {"name": "HSE06 supercell at one k-point, with the atoms held where r²SCAN left them after a search in PBEsol, and corrected for its size", "program": "VASP 6.6.1, with our DFT code for the band gap and the permittivities, and pydefect 0.10.1 for the correction", "known_error": "Twenty donors' levels were 0.13 eV from measured ones on average, but the eight deeper than 0.1 eV were 0.3 off and the worst 1.2."}, "notes": ["Only the nearest neighbours are listed, so longer bonds may be left out.", "The remaining notes are on the crystal's structure and ground state.", "The gap in r²SCAN is typically 20 to 30% too narrow, by our tests."], "caution": "Some of these results are doubtful; see the notes after them.", "values": {"host_band_gap_eV": 4.27, "stable_charges": [1, -1], "transition_levels": [{"charges": "+1/-1", "above_valence_band_eV": 2.0, "below_conduction_band_eV": 2.27}]}, "structure": {"cell": {"a": 6.717, "b": 7.632, "c": 11.436, "beta": 124.27}, "sites": [["Sr", "4e", 0.2092, 0.1132, 0.2493], ["P", "4e", 0.1285, 0.6071, 0.0655], ["S", "4e", 0.0894, 0.2025, 0.9415], ["S", "4e", 0.2794, 0.688, 0.9633], ["S", "4e", 0.3602, 0.5037, 0.2589]], "relaxed_in": "r²SCAN", "starting_structure": "a calculated one from the Materials Project"}, "ground_state": {"method": "r²SCAN", "program": "our DFT code", "energy_above_hull_meV_per_atom": 0, "magnetic_order": "none"}, "notes_on_the_results": {"notes": ["Charges from +1 to −1 were calculated, in a supercell of 60 atoms whose images lie 10.2 Å apart. There, at one mean-value k-point, away from Γ, VASP relaxed 13 defect structures with PBEsol, and then, with r²SCAN, the best at each charge that the defect held. A relaxation stops, often at its first step in the second functional, once it is predicted to gain under 4 meV more in the first or 8 meV in the second, and that gain is counted. One that runs out of steps may have up to 50 meV left. The size correction (after Kumagai and Oba) uses a static permittivity of 7.9 to 8.9 by axis. Of three sites it is on the one that is lowest at a charge of +1, by 0.00 and 0.06 eV in PBEsol. Its other charges were started only there, and on another site its levels may differ.", "VASP then ran HSE06 on four of the defect's structures and on the perfect cell, with the atoms held. Those are the states that were stable in r²SCAN or might become so, and the hybrid hasn't tested any other charge. The valence-band top is the perfect cell's highest level, moved by r²SCAN's step from its k-point to the true top, and the gap of 4.3 eV is HSE06's by our DFT code.", "As the Fermi level rises through the gap, the defect's charge goes from +1 to −1. (+1/−1) lies 2.00 eV above the valence-band top and 2.27 eV below the conduction-band bottom. It takes more than one electron at once (negative U), and there the charge 0 lies 0.36 eV higher.", "Counting from the valence-band top, the study from r²SCAN's energies, in the same gap, has (+1/−1) at 1.97 eV.", "At a charge of +1, it has 1 P at 1.66 Å, where S had 1 P at 2.03 Å, and lies 0.6 Å off the site. At a charge of −1, it has 2 Sr at 2.27 to 2.34 Å, where S had 1 P at 2.03 Å (of which 1 P is now 2.88 Å away), and lies 1.2 Å off the site.", "HSE06 often makes so wide a gap too narrow, by a few tenths of an eV or, in the widest, by over 2 eV, so levels may lie further from one edge or both than is given, and one just inside the true gap may be missed."]}, "run_times": {"this_property": ["Our DFT code, r²SCAN single point (20 atoms, 24 k-points): 18 s on 4 vCPUs (Intel Xeon Platinum 8259CL).", "Our DFT code, HSE06 single point with band energies (20 atoms, 12 k-points, bands at 1 k-point): 78 s on 16 vCPUs (AMD EPYC).", "Our DFT code, r²SCAN single point with band energies (20 atoms, 36 k-points, bands at 4 k-points): 17 s on 4 vCPUs (AMD EPYC).", "Our DFT code, r²SCAN DFPT Γ-point phonons, permittivity and Born charges with their ground state (20 atoms, 24 k-points, further k-points of its own for the field's response): 48 s on 16 vCPUs (AMD EPYC).", "pydefect, finite-size charge corrections, 38 runs: 2 to 5 s each on 4 vCPUs (AMD EPYC), summing to 1.9 min.", "Its runs, timed or not, include those on the perfect crystal, and the semilocal search for the defect's structures."]}}